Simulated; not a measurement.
{"formula": "La5Ge3F", "space_group": "I4/mcm", "property": "magnetic ground state among collinear orders", "method": {"name": "r²SCAN", "program": "dft", "known_error": "On metals with no moment on V to Ni or in an f shell in our tests, it told rightly whether a magnet has a net moment or is an antiferromagnet in 4 of 7, gave moments to 7 of 18 that have no magnetic order, and made weak magnets' moments several times too large. Its competing phases and elements may have used any of our builds. Put on one zero, their energies agreed within 0.13 meV per atom in nine of ten, but about one magnetic run in fifty ended in another state."}, "notes": ["The moments are spins alone, and a site's is that within a sphere whose radius is about 0.4 of its atom's shortest bond.", "A label such as La1 counts that element's sites, in the structure's order.", "The polarisation is averaged over about 0.1 eV.", "r²SCAN can give a metal moments that are too large, or that the real one lacks, and can choose the wrong order."], "caution": "Some of these results are doubtful; see the notes after them.", "structure": {"cell": {"a": 8.182, "c": 14.395}, "sites": [["La", "4c", 0, 0, 0], ["La", "16l", 0.1709, 0.6709, 0.1432], ["Ge", "4a", 0, 0, 0.25], ["Ge", "8h", 0.3735, 0.8735, 0], ["F", "4b", 0, 0.5, 0.25]], "relaxed_in": "r²SCAN", "starting_structure": "a calculated one from the Alexandria database"}, "values": {"magnetic_order": "ferromagnetic", "kind_of_order_is_decided_in_this_method": true, "net_moment_μB_per_formula_unit": 1.82, "magnetisation_T": 0.088, "site_moments_μB": {"La1": 0.31, "La2": 0.07, "Ge1": -0.05, "Ge2": -0.04}, "spin_polarisation_at_fermi_level_percent": 62, "list_of_orders": [{"order": "parallel spins", "energy_meV_per_magnetic_atom": 0}, {"order": "spins opposed in none of the La1–La1 pairs at 5.79 Å and half at 7.20 Å", "energy_meV_per_magnetic_atom": 10.9}, {"order": "spins opposed in none of the La1–La1 pairs at 5.79 Å and all at 7.20 Å", "energy_meV_per_magnetic_atom": 22}, {"order": "spins opposed in half of the La1–La1 pairs at 5.79 Å and half at 7.20 Å", "energy_meV_per_magnetic_atom": 36}, {"order": "spins opposed in all of the La1–La1 pairs at 5.79 Å and all at 7.20 Å (0.2 μB on La)", "energy_meV_per_magnetic_atom": 47}]}, "ground_state": {"method": "r²SCAN", "program": "dft", "energy_above_hull_meV_per_atom": 64}, "notes_on_the_results": {"notes": ["By their coarse meshes of k-points, the list's energies can be several meV off.", "This is the lowest state found from nine collinear starts. The list's distances and energies, per magnetic atom, are from rougher runs with fewer k-points, on the structure relaxed from parallel spins. With the two compared states relaxed and with the full k-points, the best other state of short period (spins opposed in none of the pairs at 5.79 Å and all at 7.20 Å) lies 17.0 meV per magnetic atom higher. Most of the moment lies outside the spheres of the atoms that count as magnetic, so these energies aren't couplings between those atoms' spins. An order that turns over less often, as with two layers up and two down, or unevenly, as with one spin in four, lies closer to parallel spins, at +9.4 meV per magnetic atom with the full k-points, but isn't counted as the best other state. The list leaves out further states, from +40 up. The atoms that count as magnetic here are 1/5 of the La."]}}